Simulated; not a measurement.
{"formula": "Pt9InGa2", "space_group": "P4/mmm", "property": "Bader charges", "method": {"name": "r²SCAN, with Bader's analysis of the density", "program": "our DFT code", "known_error": "In our tests on over 100 crystals, our DFT code's and VASP's mean charges of an element differed by 0.01 e in the median, and by about 0.3 e at most, in perchlorates, where our DFT code's match a calculation with all the electrons."}, "notes": ["Sites are numbered by element in the order of the structure's list, and are given only where an element's atoms differ by 0.05 e or more.", "A Bader charge is not an oxidation state: in a salt it's usually smaller, and in an alloy it also counts how the atoms share the space.", "Our own script averages the atoms' charges, and gives any maximum of the density on a bond between two like atoms of a non-metal or metalloid to those atoms.", "Electrons between the atoms, as in an electride, count as an atom's unless the density has a maximum there.", "The values leave out spin–orbit coupling."], "values": {"mean_charges_e": {"Pt": -0.35, "In": 1.14, "Ga": 1.0}, "charges_of_unlike_sites_e": {"Pt1": -0.43, "Pt2": -0.33, "Pt3": -0.3, "Pt4": -0.36}, "mean_basin_volumes_Å3": {"Pt": 16.8, "In": 12.7, "Ga": 10.3}}, "structure": {"cell": {"a": 3.947, "c": 11.822}, "sites": [["Pt", "1a", 0, 0, 0], ["Pt", "2e", 0, 0.5, 0.5], ["Pt", "2g", 0, 0, 0.3375], ["Pt", "4i", 0, 0.5, 0.175], ["In", "1c", 0.5, 0.5, 0], ["Ga", "2h", 0.5, 0.5, 0.3355]], "relaxed_in": "r²SCAN", "starting_structure": "a calculated one from the Alexandria database"}, "ground_state": {"method": "r²SCAN", "program": "our DFT code", "energy_above_hull_meV_per_atom": 17, "magnetic_order": "none"}, "run_times": {"this_property": ["Our DFT code, r²SCAN single point with Bader charges (12 atoms, 486 k-points): 46 s on 4 vCPUs (Intel Xeon)."]}}